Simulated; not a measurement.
{"formula": "BaSr2LaSe4", "space_group": "P2/m", "property": "relaxed structure and formation energy", "method": {"name": "r²SCAN+rVV10", "program": "dft"}, "notes": ["A learned potential took the relaxation's first steps, and DFT finished it. No distortion of lower symmetry was looked for, except any that an order of spins or orbitals brings, so the crystal may be unstable against one.", "The hull is built from a list of measured and predicted phases of these elements, in the same method. Most of those were relaxed by a learned potential and then loosely by DFT, which in a few left the potential's cell as it was.", "The states at the Fermi level are averaged over about 0.1 eV.", "A label such as Sr1 counts that element's sites, in the structure's order.", "Our list of phases has no other structure of this formula, so none was compared."], "structure": {"cell": {"a": 7.673, "b": 4.417, "c": 7.719, "beta": 109.25}, "sites": [["Ba", "1a", 0, 0, 0], ["Sr", "1e", 0.5, 0.5, 0], ["Sr", "1g", 0.5, 0, 0.5], ["La", "1f", 0, 0.5, 0.5], ["Se", "2m", 0.2502, 0, 0.7402], ["Se", "2n", 0.2561, 0.5, 0.2647]], "relaxed_in": "r²SCAN+rVV10", "before_relaxation": {"source": "a calculated one from the Alexandria database", "space_group": "P2/m", "cell": {"a": 7.73, "b": 4.459, "c": 7.779, "beta": 109.29}, "sites": [["Ba", "1a", 0, 0, 0], ["Sr", "1e", 0.5, 0.5, 0], ["Sr", "1g", 0.5, 0, 0.5], ["La", "1f", 0, 0.5, 0.5], ["Se", "2m", 0.2486, 0, 0.7382], ["Se", "2n", 0.2559, 0.5, 0.2655]]}}, "values": {"formation_energy_eV_per_atom": -2.31, "energy_above_hull_meV_per_atom": 51, "cohesive_energy_eV_per_atom": 4.95, "band_gap_eV": 0.0, "states_at_fermi_level_per_eV_per_atom": 0.29, "unenhanced_sommerfeld_coefficient_mJ_per_K2_per_mol_of_atoms": 0.68, "density_g_per_cm3": 5.16, "volume_Å3_per_atom": 30.88, "magnetic_order": "none", "dimensions_of_bonding": 3, "is_polar": false, "nearest_neighbours_Å": {"Sr–Se": 3.07, "La–Se": 3.08, "Ba–Se": 3.2}, "neighbours": {"Ba": "6 Se at 3.20 Å [BaSe₆ octahedron]", "Sr1": "6 Se (4 at 3.17 and 2 at 3.19 Å) [SrSe₆ octahedron]", "Sr2": "6 Se (4 at 3.07 and 2 at 3.08 Å) [SrSe₆ octahedron]", "La": "6 Se (2 at 3.08 and 4 at 3.11 Å) [LaSe₆ octahedron]", "Se1": "3 Sr (1 at 3.08 and 2 at 3.17 Å), 2 La at 3.11 Å and 1 Ba at 3.20 Å", "Se2": "3 Sr (2 at 3.07 and 1 at 3.19 Å), 1 La at 3.08 Å and 2 Ba at 3.20 Å"}, "lowest_mixture_of_other_formulas": [{"formula": "SrSe", "space_group": "Fm-3m", "share_of_atoms": 0.5, "formation_energy_eV_per_atom": -2.388, "structure_is_from": "the Materials Project"}, {"formula": "BaSe", "space_group": "Fm-3m", "share_of_atoms": 0.25, "formation_energy_eV_per_atom": -2.395, "structure_is_from": "the Materials Project"}, {"formula": "LaSe", "space_group": "Fm-3m", "share_of_atoms": 0.25, "formation_energy_eV_per_atom": -2.274, "structure_is_from": "the Materials Project"}], "energy_above_that_mixture_meV_per_atom": 51}, "notes_on_the_results": {"notes": ["Through its 6 Se, Ba shares edges with 2 Ba, 6 Sr and 4 La, and corners with 6 Sr. Through its 6 Se, Sr1 shares edges with 4 Ba, 6 Sr and 2 La, and corners with 6 La. Through its 6 Se, Sr2 shares edges with 2 Ba, 6 Sr and 4 La, and corners with 6 Ba. Through its 6 Se, La shares edges with 4 Ba, 6 Sr and 2 La, and corners with 6 Sr.", "The formation energy is relative to bcc Ba, fcc Sr (ferromagnetic in r²SCAN+rVV10, unlike the real metal; the moments lower that metal by about 8 meV per Sr atom), double hcp La and trigonal Se.", "No lower state came from starting with parallel or opposed spins."], "on_the_method": {"known_error": "On compounds with a large volume per atom in our tests, it missed measured formation enthalpies by 0.06 eV per atom and volumes by 1.7% on average. Its competing phases and elements may have used any of our builds. Put on one zero, their energies agreed within 0.13 meV per atom in nine of ten, but about one magnetic run in fifty ended in another state."}}, "run_times": {"relaxation_and_ground_state": ["The learned potential PET-MAD, first guess at the structure, which DFT may not use (8 atoms): 16 s on 4 vCPUs (AMD EPYC).", "r²SCAN+rVV10 single point, 5 runs (8 atoms): from 11 s (36 k-points, spin-polarised) to 13 s (140 k-points, light settings) on 4 vCPUs (AMD EPYC), summing to 61 s.", "r²SCAN+rVV10 single point, 8 runs: from 7 s (8 atoms, 120 k-points, spin-polarised, light settings) to 16 s (16 atoms, 70 k-points, spin-polarised, light settings) on 16 vCPUs (AMD EPYC), summing to 99 s.", "r²SCAN+rVV10 relaxation (8 atoms, 144 k-points, 4 steps): 13 s on 16 vCPUs (AMD EPYC).", "r²SCAN+rVV10 single point with band energies (8 atoms, 200 k-points, bands at 269 k-points): 18 s on 16 vCPUs (AMD EPYC).", "Together these used 40 vCPU-minutes."]}}